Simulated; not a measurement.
{"formula": "VCr2Ge", "space_group": "Ama2", "property": "a calculation that gave no result", "of": {"calculation": "magnetocrystalline anisotropy", "settings": {"functional": "r2SCAN", "self-consistent": false}}, "method": {"name": "magnetocrystalline anisotropy, for the crystal as relaxed in r²SCAN", "program": "dft"}, "notes": ["The remaining notes are on the crystal's structure and ground state.", "r²SCAN puts the magnetic metals Cr, Fe and Co too low in energy beside many of their compounds, so one that has been made can seem unstable, most of all where that element is among its competing phases.", "r²SCAN can give a metal moments that are too large, or that the real one lacks, and can choose the wrong order."], "caution": "The crystal's structure or ground state is in some doubt; see the notes after the results.", "structure": {"cell": {"a": 4.656, "b": 6.594, "c": 6.573}, "sites": [["V", "4b", 0.25, 0.1244, 0], ["Cr", "4a", 0, 0, 0.3728], ["Cr", "4b", 0.25, 0.3743, 0.2498], ["Ge", "4b", 0.25, 0.2473, 0.6245]], "relaxed_in": "r²SCAN", "starting_structure": "a calculated one from the Open Quantum Materials Database"}, "ground_state": {"method": "r²SCAN", "program": "dft", "energy_above_hull_meV_per_atom": 39, "magnetic_order": "ferrimagnetic"}, "notes_on_the_results": {"notes": ["The anisotropy is not settled, since spin–orbit coupling cants the spins or mixes the levels too strongly for second variation to hold. Second variation gives K = 0.45 MJ/m³, which isn't given as a value. Spin–orbit coupling is added to the collinear state by second variation. In r²SCAN the spin moments within atomic spheres are V −0.69; Cr1 1.71 and −1.88; Cr2 1.20 μB. The net spin moment gives μ₀M = 0.08 T. The magnetic atoms are taken to be those of V, Cr1 and Cr2. The finest k-mesh has 6,750 points, with 117 empty bands and a smearing of 0.1 eV.", "The remaining notes are on the crystal's structure and ground state.", "The crystal lies 39 meV per atom above another structure of this formula, one built by analogy with a form of Mn₂VGe, in space group Fm-3m.", "In its magnetic order, a distortion shifts atoms by up to 0.02 Å, which is averaged out in the structure that is given."]}, "run_times": {"this_calculation": ["r²SCAN single point with force-theorem magnetic anisotropy, 3 runs (16 atoms, 250 k-points, spin-polarised): from 3.0 min to 51 min (6,750-point k-mesh for the non-self-consistent bands) on 16 vCPUs (AMD EPYC), summing to 61 min.", "pymatgen, Ewald sums of magnetic dipoles: 1 s on 4 vCPUs (AMD EPYC).", "Together these used 16 vCPU-hours."]}}